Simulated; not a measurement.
{"formula": "Cs2Ba3(P2O7)2", "space_group": "P2_12_12_1", "property": "the gap and the moments in a hybrid functional", "method": {"name": "a hybrid functional, starting from the crystal as relaxed in r²SCAN", "program": "dft", "settings": {"hybrid": "PBE0"}, "run_in": "PBE0", "as_run": ["The DFT code calculated the crystal as relaxed in r²SCAN, with no atom moved, in PBE0, which has 25% exact exchange at every range, with the rest of exchange and correlation from PBE."], "in_general": "Bands and any moments are made self-consistent in the hybrid from the ground state's magnetic order, with atoms held and without spin–orbit coupling. The less a crystal screens, the more exact exchange it needs. In our tests against 125 nonmagnetic solids' measured gaps, HSE06 was mostly nearer where PBE0 gave under 5 eV, which averaged 0.5 too wide. PBE0 was nearer above. Beyond 6.5 eV both fell short. The DFT code gives the levels and the moments, and our own scripts find the band edges among them."}, "notes": ["The DFT code calculated the crystal as relaxed in r²SCAN, with no atom moved, in PBE0, which has 25% exact exchange at every range, with the rest of exchange and correlation from PBE."], "structure": {"cell": {"a": 9.017, "b": 9.641, "c": 18.807}, "sites": [["Cs", "4a", 0.0825, 0.1936, 0.127], ["Cs", "4a", 0.2288, 0.6663, 0.8285], ["Ba", "4a", 0.0644, 0.0309, 0.508], ["Ba", "4a", 0.0842, 0.1464, 0.8854], ["Ba", "4a", 0.2501, 0.6671, 0.1631], ["P", "4a", 0.0197, 0.8731, 0.0109], ["P", "4a", 0.1058, 0.9564, 0.714], ["P", "4a", 0.1195, 0.9558, 0.2951], ["P", "4a", 0.2153, 0.5902, 0.4936], ["O", "4a", 0.0034, 0.4832, 0.7254], ["O", "4a", 0.0318, 0.3076, 0.5585], ["O", "4a", 0.0361, 0.4877, 0.2299], ["O", "4a", 0.0463, 0.7649, 0.0681], ["O", "4a", 0.0886, 0.8145, 0.6809], ["O", "4a", 0.1139, 0.0735, 0.6598], ["O", "4a", 0.1162, 0.7156, 0.5045], ["O", "4a", 0.1173, 0.4655, 0.458], ["O", "4a", 0.1475, 0.9936, 0.3728], ["O", "4a", 0.1451, 0.9767, 0.0012], ["O", "4a", 0.1661, 0.3898, 0.9369], ["O", "4a", 0.1761, 0.8095, 0.2803], ["O", "4a", 0.2202, 0.4657, 0.0626], ["O", "4a", 0.2284, 0.0584, 0.2499]], "relaxed_in": "r²SCAN", "starting_structure": "a measured one from the Crystallography Open Database"}, "values": {"band_gap_by_PBE0_in_eV": 7.35}, "notes_on_the_results": {"notes": ["Band gap (PBE0): 7.35 eV, direct, at Γ. The valence bands are as high at the zone-boundary point k = (0, 0, 0.5), to within 0.01 eV. r²SCAN's own gap is 5.53 eV, and direct. Here k is in the reciprocal axes of the conventional cell."]}, "run_times": {"this_calculation": ["PBE0 single point with band energies (92 atoms, 4 k-points, bands at 1 k-point): 6.2 min on 32 vCPUs (Intel Xeon)."]}}